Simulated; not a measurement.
{"formula": "GaAlN2", "space_group": "P3m1", "property": "point defect", "of": {"defect": "interstitial H"}, "method": {"name": "DD-RSH-CAM supercell at one k-point, with the atoms held where r²SCAN left them after a search in PBEsol, and corrected for its size", "program": "VASP 6.6.1, with our DFT code for the band gap and the permittivities, and pydefect 0.10.1 for the correction", "known_error": "Hydrogen's levels were 0.13 eV from measured ones on average in eight semiconductors, though in wide gaps it came out deep where a shallow state is also seen."}, "notes": ["Charges from +1 to −1 were calculated, in a supercell of 64 atoms whose images lie 9.8 Å apart. There, at one mean-value k-point, away from Γ, VASP relaxed twelve defect structures with PBEsol, and then, with r²SCAN, the best at each charge that the defect held. A relaxation stops, often at its first step in the second functional, once it is predicted to gain under 4 meV more in the first or 8 meV in the second, and that gain is counted. One that runs out of steps may have up to 50 meV left. The size correction (after Kumagai and Oba) uses a static permittivity of 8.6 to 9.7 by axis.", "VASP then ran DD-RSH-CAM on four of the defect's structures and on the perfect cell, with the atoms held. Those are the states that were stable in r²SCAN or might become so, and the hybrid hasn't tested any other charge. The valence-band top is the perfect cell's highest level, moved by r²SCAN's step from its k-point to the true top, and the gap of 4.9 eV is DD-RSH-CAM's by our DFT code. DD-RSH-CAM's share of exact exchange falls from 100% at short range to 21% at long range, which is the inverse of the crystal's electronic permittivity, and is half way between at 0.3 Å.", "Only its likeliest places were calculated, so a lower one may have been missed. Only the nearest neighbours are listed, so longer bonds may be left out.", "The remaining notes are on the crystal's structure and ground state.", "The gap in r²SCAN is typically 20 to 30% too narrow, by our tests."], "structure": {"cell": {"a": 3.143, "c": 5.093}, "sites": [["Ga", "1a", 0, 0, 0], ["Al", "1b", "1/3", "2/3", 0.498], ["N", "1a", 0, 0, 0.3851], ["N", "1b", "1/3", "2/3", 0.8698]], "relaxed_in": "r²SCAN", "starting_structure": "a calculated one from the Materials Project"}, "values": {"host_band_gap_eV": 4.87, "stable_charges": [1, -1], "transition_levels": [{"charges": "+1/-1", "above_valence_band_eV": 3.33, "below_conduction_band_eV": 1.54}]}, "ground_state": {"method": "r²SCAN", "program": "our DFT code", "energy_above_hull_meV_per_atom": 8, "magnetic_order": "none"}, "notes_on_the_results": {"notes": ["As the Fermi level rises through the gap, the defect's charge goes from +1 to −1. (+1/−1) lies 3.33 eV above the valence-band top and 1.54 eV below the conduction-band bottom. It takes more than one electron at once (negative U), and there the charge 0 lies 0.87 eV higher.", "Counting from the valence-band top, the study from r²SCAN's energies, in HSE06's gap of 4.2 eV, has (+1/−1) at 2.75 eV. That puts (+1/−1) 1.47 eV below HSE06's conduction-band bottom.", "At a charge of +1, it has 1 N at 1.04 Å. At a charge of −1, it has 3 Al at 1.76 Å."]}, "run_times": {"this_property": ["Our DFT code, r²SCAN DFPT permittivity and Born charges with their ground state (4 atoms, 243 k-points, further k-points of its own for the field's response): 9 s on 4 vCPUs (Intel Xeon 6975P-C).", "Our DFT code, RPA@r²SCAN dielectric matrix at one q-point with its ground state (4 atoms, 18 k-points, 391 empty bands, 150 eV screening cutoff): 3 s on 4 vCPUs (AMD EPYC).", "Our DFT code, DD-RSH-CAM single point (4 atoms, 144 k-points): 6 s on 16 vCPUs (Intel Xeon).", "Our DFT code, r²SCAN single point (4 atoms, 243 k-points): 3 s on 4 vCPUs (AMD EPYC 9R45).", "Our DFT code, HSE06 single point (4 atoms, 144 k-points): 5 s on 16 vCPUs (AMD EPYC).", "Our DFT code, r²SCAN single point with band energies (4 atoms, 450 k-points, bands at 4 k-points): 4 s on 4 vCPUs (AMD EPYC).", "Our DFT code, r²SCAN DFPT Γ-point phonons, permittivity and Born charges with their ground state (4 atoms, 243 k-points, further k-points of its own for the field's response): 25 s on 4 vCPUs (Intel Xeon Platinum 8259CL).", "pydefect, finite-size charge corrections, 18 runs: 2 to 3 s each on 4 vCPUs (Intel Xeon), summing to 40 s.", "Its runs, timed or not, include those on the perfect crystal, and the semilocal search for the defect's structures."]}}